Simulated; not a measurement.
{"material": "amorphous SiO₂/largely crystalline HfO₂ with an oxide layer of 50% Ce and 50% Sc", "family": "dipole layers between amorphous silica and largely crystalline hafnia", "design": {"dopant": "Sc", "codopant": "Ce", "share": 50}, "added_cations_1e14_per_cm2": {"Ce": 3.63, "Sc": 3.63}, "method": "Learned potentials made this structure. NEP89 quenched the two films, and PET-MAD relaxed them, and then, with every mass set to 25 u, melted the middle of the stack at 5000 K, held it at 3200 K for 4.5 ps, cooled it to 1400 K in 9 ps and then to 100 K, and relaxed it. r²SCAN at 500 eV (PAW, Γ point, dipole correction) then relaxed it for up to 12 steps, towards 0.12 eV/Å. Atoms tagged 0 stayed where the potentials put them, and those tagged 2 moved as one body. The undoped stacks' and crystalline oxides' values were calculated beforehand in the DFT code, with the same PAW files. A threshold shift is the vacuum step of a blank, which is the same stack with a layer of HfO₂, less this stack's.", "check_against_measurements": "This method missed its check: for six elements, differences between mean shifts were 0.32 V off, where 0.25 was allowed and predicting no change gives 0.44. That supports a large change's direction, and not its size. The other quantities are unchecked. No measured shift was compared for Ce. Measured with Sc alone, in other stacks: −0.05 V for a whole film of its oxide, with fixed charge taken out (Adachi et al., ECS Transactions 11(4), 157, 2007).", "limits": "There is no silicon channel, gate metal or fixed charge, and the layer was put at the interface by hand. The potentials have no explicit long-range electrostatics. PET-MAD's energies favour large dipoles more than r²SCAN's do, so it probably exaggerates differences between layers. The slab's free faces can set its gap. The melt's height is fixed by an assumed volume for each oxide, which the added thickness mostly repeats.", "note": "This is one small glass. Its step scatters from glass to glass by 0.6 to 1.2 V, depending on the layer, so only the mean of many is a prediction. A state's shares are as the DFT code divides it among the atoms, and another division would give other shares.", "zero_of_the_shifts": "The blank only adds HfO₂ to HfO₂, which should shift nothing, yet its vacuum step lies 0.26 ± 0.05 V from that of the stack with no layer, for an unknown cause. So the zero of these shifts is unsure by about that much, and those from the blank were mostly more negative than the measured ones.", "threshold_shift_of_all_cells_V": {"mean": -0.417, "standard_error": 0.062, "cells": 126, "mean_from_the_stack_with_no_layer": -0.152}, "r2SCAN": {"vacuum_step_hafnia_less_silica_eV": -1.056, "slab_gap_eV": 1.303, "highest_filled_state_shares": {"O": 0.95, "Si": 0.0, "Hf": 0.05, "Ce": 0.0, "Sc": 0.0}, "lowest_empty_state_shares": {"O": 0.03, "Si": 0.0, "Hf": 0.0, "Ce": 0.97, "Sc": 0.0}, "threshold_shift_V": 0.509, "largest_force_left_eV_per_angstrom": 0.388, "dopants": {"Ce": {"effective_coordination_number": 4.8, "oxygen_bond_angstrom": 2.222, "share_of_its_oxygens_on_Si": 0.63, "share_of_its_oxygens_on_Hf": 0.42}, "Sc": {"effective_coordination_number": 4.77, "oxygen_bond_angstrom": 2.076, "share_of_its_oxygens_on_Si": 0.5, "share_of_its_oxygens_on_Hf": 0.33}}, "Si_O_Si_bridges": 39, "oxygens_on_one_Si": 18, "O_O_bonds": 0}, "structure_from_the_learned_potentials": {"cell_angstrom": [10.5, 10.5, 29.0], "elements": "O O Si Si O O O O O Si O O O Si Si Si O O Si O Si O O Si O Si O Si O O O O O O O Si Si O Si O Si Si Si O O O Si Si O Si O O O O Si O O Si O O O O O O Si O O O O O Si O Hf O O O O Hf Hf Hf O O O O O Hf O Hf O Hf O O O O Hf Hf O O Hf O O O Hf Hf Hf O O O O Hf O O Hf O O Hf Hf O O O O O O O O Hf O Hf O O O O Hf O O O Hf Hf O Hf O O Hf O Ce Ce O O Sc O O O Ce Ce O O Sc O O Sc O O O O Sc O", "tags": "0101110001010011111010110011101101100000001000010100000110111011010100112212122211112121211122221212111212221122211211221221111211121221222112121111111111111111111111", "positions_angstrom": [[4.548, 9.423, 6.177], [9.896, 3.582, 9.161], [1.286, 8.733, 8.786], [0.675, 2.677, 9.63], [4.399, 3.331, 10.436], [3.255, 1.008, 10.47], [8.358, 1.677, 8.347], [8.595, 7.397, 7.64], [8.01, 4.345, 7.452], [5.026, 6.409, 10.029], [7.079, 8.586, 5.687], [0.335, 1.928, 11.0], [4.397, 6.359, 8.564], [4.321, 5.8, 7.067], [5.343, 8.788, 11.646], [5.278, 8.677, 16.654], [8.831, 8.674, 9.939], [7.948, 7.366, 12.02], [7.879, 5.88, 11.183], [0.946, 1.65, 8.329], [9.352, 7.368, 9.084], [2.76, 8.645, 8.098], [5.87, 1.314, 9.571], [3.116, 4.248, 10.818], [8.089, 6.135, 5.461], [7.242, 4.876, 6.108], [6.734, 9.615, 11.529], [4.342, 1.894, 9.671], [3.903, 9.48, 11.797], [6.336, 0.711, 5.205], [5.233, 7.974, 10.256], [1.987, 3.072, 16.422], [6.229, 2.314, 7.244], [5.423, 7.756, 12.902], [2.624, 4.279, 12.344], [0.662, 1.818, 6.718], [0.393, 9.435, 6.111], [3.767, 2.085, 8.179], [6.037, 2.273, 5.647], [2.039, 2.406, 6.142], [8.977, 3.139, 7.916], [6.831, 1.205, 8.245], [2.57, 10.253, 11.267], [0.237, 0.528, 5.812], [6.647, 10.227, 7.624], [4.456, 2.57, 5.506], [3.451, 2.866, 6.762], [8.24, 8.94, 11.445], [1.895, 8.942, 5.67], [3.118, 1.973, 15.78], [9.952, 2.892, 6.633], [6.951, 3.549, 5.135], [3.434, 4.455, 7.044], [9.718, 8.455, 5.518], [8.378, 7.651, 6.053], [3.748, 5.802, 10.882], [1.906, 3.77, 9.848], [3.227, 8.516, 6.524], [9.2, 9.836, 12.33], [0.668, 7.196, 16.162], [1.66, 0.006, 12.56], [3.613, 6.975, 6.197], [8.219, 4.748, 12.248], [6.395, 5.678, 10.482], [6.135, 9.835, 6.127], [8.908, 6.079, 9.948], [0.512, 7.299, 8.963], [9.102, 8.514, 18.043], [0.296, 9.447, 7.724], [5.799, 5.492, 6.501], [10.395, 6.191, 15.137], [1.612, 9.432, 10.205], [1.499, 0.157, 22.335], [5.334, 8.911, 21.856], [9.191, 7.091, 20.123], [0.131, 0.161, 23.808], [1.247, 7.177, 20.09], [9.336, 1.907, 23.435], [1.499, 7.157, 22.334], [9.336, 8.905, 23.438], [5.771, 7.372, 15.768], [10.457, 0.124, 15.609], [3.956, 10.38, 19.598], [1.199, 5.406, 18.258], [5.379, 7.16, 23.814], [7.848, 7.138, 18.578], [8.191, 0.157, 23.863], [5.061, 5.471, 19.709], [2.611, 1.907, 22.051], [10.285, 5.335, 19.704], [3.955, 3.799, 19.971], [8.872, 5.446, 18.165], [0.132, 7.16, 23.808], [8.191, 3.658, 23.862], [4.084, 8.906, 23.439], [6.748, 7.157, 22.34], [3.712, 5.365, 17.935], [0.084, 5.413, 21.851], [2.364, 0.277, 18.503], [7.859, 1.907, 22.052], [1.379, 8.975, 18.15], [0.775, 1.68, 18.148], [7.607, 3.732, 18.254], [1.499, 3.657, 22.334], [5.325, 8.97, 19.82], [8.19, 7.156, 23.865], [5.38, 0.159, 23.812], [7.86, 5.408, 22.051], [0.964, 6.071, 13.856], [5.144, 1.907, 19.715], [7.862, 8.906, 22.052], [5.38, 3.659, 23.814], [4.083, 5.407, 23.44], [2.642, 2.053, 14.24], [1.215, 3.643, 20.158], [4.084, 1.906, 23.441], [10.448, 1.983, 16.229], [6.511, 7.162, 20.228], [0.085, 8.912, 21.851], [5.333, 5.412, 21.857], [3.951, 7.275, 19.702], [0.131, 3.658, 23.806], [2.939, 3.658, 23.862], [3.708, 8.396, 17.126], [3.483, 1.987, 18.44], [10.166, 1.73, 19.851], [6.478, 3.717, 20.114], [6.748, 0.156, 22.34], [6.352, 0.18, 20.264], [8.865, 6.62, 14.779], [9.199, 0.08, 19.828], [2.939, 0.157, 23.863], [2.43, 7.1, 18.37], [0.084, 1.912, 21.849], [2.612, 8.908, 22.048], [1.257, 0.204, 20.215], [9.335, 5.407, 23.436], [6.748, 3.658, 22.34], [5.333, 1.912, 21.856], [2.48, 3.763, 18.534], [10.262, 4.582, 15.517], [2.938, 7.157, 23.861], [10.256, 8.866, 19.628], [2.611, 5.408, 22.05], [3.45, 6.566, 13.44], [1.526, 3.867, 14.11], [7.285, 2.06, 14.396], [8.768, 2.376, 17.043], [5.306, 5.198, 16.121], [6.199, 8.504, 18.04], [2.857, 8.309, 14.3], [2.673, 0.511, 16.403], [8.049, 3.892, 14.343], [1.478, 9.148, 15.586], [10.258, 2.392, 14.128], [5.65, 10.128, 16.07], [7.012, 7.116, 14.116], [6.875, 3.918, 16.286], [9.167, 3.475, 19.658], [10.422, 0.88, 12.608], [6.318, 5.525, 18.122], [3.524, 5.25, 14.966], [6.345, 2.042, 18.157], [4.604, 2.519, 15.955], [6.334, 1.565, 16.126], [6.247, 5.358, 14.237]]}, "structure_after_r2SCAN": {"cell_angstrom": [10.5, 10.5, 29.0], "elements": "O O Si Si O O O O O Si O O O Si Si Si O O Si O Si O O Si O Si O Si O O O O O O O Si Si O Si O Si Si Si O O O Si Si O Si O O O O Si O O Si O O O O O O Si O O O O O Si O Hf O O O O Hf Hf Hf O O O O O Hf O Hf O Hf O O O O Hf Hf O O Hf O O O Hf Hf Hf O O O O Hf O O Hf O O Hf Hf O O O O O O O O Hf O Hf O O O O Hf O O O Hf Hf O Hf O O Hf O Ce Ce O O Sc O O O Ce Ce O O Sc O O Sc O O O O Sc O", "tags": "0101110001010011111010110011101101100000001000010100000110111011010100112212122211112121211122221212111212221122211211221221111211121221222112121111111111111111111111", "positions_angstrom": [[4.548, 9.423, 6.177], [9.879, 3.539, 9.193], [1.286, 8.733, 8.786], [0.674, 2.643, 9.649], [4.37, 3.311, 10.46], [3.19, 1.014, 10.468], [8.358, 1.677, 8.347], [8.595, 7.397, 7.64], [8.01, 4.345, 7.452], [5.008, 6.49, 10.005], [7.079, 8.586, 5.687], [0.408, 1.901, 11.052], [4.397, 6.359, 8.564], [4.321, 5.8, 7.067], [5.351, 8.833, 11.579], [4.693, 8.464, 16.278], [8.822, 8.638, 9.944], [7.961, 7.339, 12.048], [7.855, 5.913, 11.15], [0.946, 1.65, 8.329], [9.358, 7.349, 9.08], [2.76, 8.645, 8.098], [5.849, 1.3, 9.568], [3.089, 4.253, 10.773], [8.089, 6.135, 5.461], [7.242, 4.876, 6.108], [6.772, 9.597, 11.506], [4.314, 1.874, 9.677], [3.996, 9.626, 11.831], [6.336, 0.711, 5.205], [5.142, 8.073, 10.17], [1.505, 2.886, 16.057], [6.229, 2.314, 7.244], [5.395, 7.684, 12.726], [2.544, 4.362, 12.274], [0.662, 1.818, 6.718], [0.393, 9.435, 6.111], [3.767, 2.085, 8.179], [6.037, 2.273, 5.647], [2.039, 2.406, 6.142], [8.977, 3.139, 7.916], [6.831, 1.205, 8.245], [2.58, 10.22, 11.281], [0.237, 0.528, 5.812], [6.647, 10.227, 7.624], [4.456, 2.57, 5.506], [3.451, 2.866, 6.762], [8.259, 8.898, 11.457], [1.895, 8.942, 5.67], [2.588, 1.817, 15.346], [9.952, 2.892, 6.633], [6.951, 3.549, 5.135], [3.434, 4.455, 7.044], [9.718, 8.455, 5.518], [8.378, 7.651, 6.053], [3.767, 5.797, 10.843], [1.892, 3.772, 9.798], [3.227, 8.516, 6.524], [9.249, 9.77, 12.324], [0.378, 6.882, 16.05], [1.643, -0.25, 12.591], [3.613, 6.975, 6.197], [8.002, 4.741, 12.216], [6.394, 5.796, 10.413], [6.135, 9.835, 6.127], [8.936, 6.052, 9.956], [0.512, 7.299, 8.963], [8.51, 8.255, 17.662], [0.296, 9.447, 7.724], [5.799, 5.492, 6.501], [9.862, 5.908, 15.219], [1.642, 9.398, 10.209], [0.931, -0.125, 21.964], [4.766, 8.629, 21.485], [8.605, 6.849, 19.749], [-0.438, -0.122, 23.437], [0.652, 6.92, 19.651], [8.768, 1.624, 23.064], [0.93, 6.875, 21.963], [8.768, 8.623, 23.067], [5.131, 7.168, 15.369], [10.29, 0.117, 14.956], [3.389, 10.092, 19.236], [0.638, 5.062, 17.946], [4.811, 6.878, 23.443], [7.285, 6.857, 18.203], [7.622, -0.126, 23.492], [4.456, 5.224, 19.337], [2.042, 1.625, 21.68], [9.714, 5.072, 19.371], [3.387, 3.531, 19.648], [8.306, 5.162, 17.846], [-0.437, 6.878, 23.438], [7.622, 3.375, 23.491], [3.515, 8.623, 23.068], [6.179, 6.875, 21.969], [3.152, 5.034, 17.561], [-0.485, 5.13, 21.48], [1.847, -0.001, 18.106], [7.29, 1.625, 21.681], [0.8, 8.776, 17.748], [0.348, 1.5, 17.786], [7.088, 3.42, 17.973], [0.93, 3.375, 21.963], [4.725, 8.661, 19.454], [7.622, 6.874, 23.494], [4.811, -0.123, 23.442], [7.291, 5.126, 21.68], [0.092, 5.852, 13.734], [4.617, 1.598, 19.36], [7.293, 8.624, 21.681], [4.811, 3.377, 23.443], [3.514, 5.124, 23.069], [2.021, 1.971, 13.83], [0.648, 3.337, 19.829], [3.515, 1.624, 23.07], [10.006, 1.918, 15.913], [5.924, 6.868, 19.843], [-0.484, 8.629, 21.48], [4.764, 5.13, 21.486], [3.364, 7.012, 19.222], [-0.438, 3.376, 23.436], [2.37, 3.376, 23.491], [3.096, 8.265, 16.686], [3.006, 1.712, 18.058], [9.659, 1.479, 19.469], [5.922, 3.393, 19.758], [6.18, -0.126, 21.97], [5.784, -0.117, 19.883], [8.32, 6.394, 15.067], [8.67, -0.157, 19.449], [2.37, -0.126, 23.492], [1.745, 6.82, 17.883], [-0.485, 1.63, 21.478], [2.044, 8.625, 21.677], [0.733, -0.037, 19.823], [8.767, 5.125, 23.065], [6.179, 3.375, 21.969], [4.764, 1.63, 21.485], [1.934, 3.441, 18.232], [9.781, 4.28, 15.523], [2.369, 6.874, 23.49], [9.687, 8.62, 19.232], [2.043, 5.125, 21.679], [3.676, 6.258, 13.326], [1.039, 3.94, 13.811], [6.822, 1.739, 14.08], [8.33, 2.086, 16.8], [4.686, 4.635, 15.938], [5.6, 8.223, 17.652], [2.448, 7.899, 13.847], [2.285, 0.322, 15.959], [7.619, 3.552, 14.076], [1.204, 8.972, 15.022], [9.725, 2.433, 13.843], [5.107, 9.907, 15.697], [6.709, 6.863, 14.058], [6.41, 3.564, 15.949], [8.616, 3.216, 19.371], [10.461, 0.795, 12.696], [5.742, 5.175, 17.756], [2.959, 5.047, 14.816], [5.8, 1.759, 17.776], [4.073, 2.43, 15.523], [5.785, 1.318, 15.775], [5.66, 5.171, 13.967]]}, "run_times": ["melt and quench of 2 cells with the learned potential PET-MAD, 64 runs (166 atoms): 2,159 to 4,455 s each on 4 vCPUs (AMD EPYC, Intel Xeon).", "r²SCAN relaxation, 127 runs (166 atoms): 387 to 5,953 s each on 16 vCPUs (AMD EPYC, Intel Xeon).", "HSE06 single point, 4 runs (166 atoms): 468 to 1,099 s each on 16 vCPUs (AMD EPYC, Intel Xeon)."]}